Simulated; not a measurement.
{"formula": "Y6GeTe3Se2", "space_group": "C2/m", "property": "band gap", "method": {"name": "HSE06, without phonons or spin–orbit coupling, but for the values that name the coupling", "program": "dft", "known_error": "In our tests HSE06 closed several narrow gaps, of up to 0.3 eV, and an optical one of 0.75 eV. A zero can also be false where the real crystal has a lower symmetry."}, "notes": ["The calculation keeps the crystal's symmetry, so it could miss a gap that needs orbitals or charges to order, or atoms to pair."], "structure": {"cell": {"a": 7.244, "b": 12.536, "c": 7.439, "beta": 108.85}, "sites": [["Y", "4i", 0.2516, 0, 0.7804], ["Y", "8j", 0.2348, 0.1627, 0.2178], ["Ge", "2a", 0, 0, 0], ["Te", "2d", 0, 0.5, 0.5], ["Te", "4h", 0, 0.1694, 0.5], ["Se", "4g", 0, 0.3338, 0]], "relaxed_in": "r²SCAN+rVV10", "starting_structure": "a calculated one from the Alexandria database"}, "values": {"band_gap_eV": 0.0, "band_gap_with_spin_orbit_eV": 0.0}, "ground_state": {"method": "r²SCAN+rVV10", "program": "dft", "energy_above_hull_meV_per_atom": 3, "band_gap_eV": 0.0, "band_gap_with_spin_orbit_eV": 0.0, "magnetic_order": "none"}, "notes_on_the_results": {"notes": ["When HSE06 is made self-consistent with spin–orbit coupling, there is still no gap."]}, "run_times": {"this_property": ["HSE06 single point with band energies (12 atoms, 60 k-points, bands at 10 k-points): 42 s on 16 vCPUs (AMD EPYC).", "r²SCAN+SOC single point with band energies (12 atoms, 100 k-points, with a search for the band edges over many further k-points): 39 s on 16 vCPUs (AMD EPYC).", "HSE06+SOC single point with band energies (12 atoms, 60 k-points, bands at 2 k-points): 3.3 min on 32 vCPUs (AMD EPYC).", "r²SCAN single point (12 atoms, 30 k-points): 15 s on 4 vCPUs (AMD EPYC).", "r²SCAN single point (12 atoms, 288 k-points): 11 s on 16 vCPUs (AMD EPYC).", "r²SCAN single point with band energies (12 atoms, 160 k-points, bands at 241 k-points): 25 s on 16 vCPUs (AMD EPYC).", "Together these used 2.3 vCPU-hours."]}}